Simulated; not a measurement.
{"material": "amorphous Hf₀.₉La₀.₁O₁.₉₅ on GaN", "family": "amorphous insulators on GaN and silicon carbide", "design": {"channel": "GaN", "host": "Hf", "guest": "La", "share": 0.1, "nitrogen": 0}, "what": "one periodic stack of amorphous Hf₀.₉La₀.₁O₁.₉₅ and GaN(0001), with two interfaces", "formula": "Ga120Hf32La4H18N120O79", "method": "Quenched from the melt with the learned potential PET-MAD, and partly relaxed in r²SCAN with the channel's inner planes held. The barriers use this stack's line-up, HSE06 edges for the channel, and dielectric-dependent PBE0 edges for the vibrating glass. The channel is two mirrored halves, whose backs are capped with hydrogen and face each other across a gap.", "check_against_measurements": {"summary": "Barriers for holes were compared with 18 photoemission values from three groups, mostly of simple oxides on GaN. A change of insulator within one group's values was 0.63 eV off, against 1.03 eV for predicting no change, but among the metal oxides alone it was hardly better than predicting no change. Barriers for electrons failed the same check (1.6 eV off, no better than no change), and oxynitrides, the interface's own dipole and the other properties are unchecked.", "properties": {"barrier for holes": {"bar": "missed, with an error in a change of 0.63 eV, where 0.5 was allowed and predicting no change gives 1.03", "least_change_taken_as_resolved": "0.65 eV"}}, "failed": {"barrier for electrons": "an error in a change of 1.63 eV, against a bar of 0.50 and 1.60 for predicting no change"}}, "known_limit": "Against 12 measured cases on GaN and SiC, ten of this method's conduction edges were within about 0.8 eV, as often high as low. MgO's was about 3 eV too low, and that of an oxide of Al and Ti 1.5 eV too high. So a change in the barrier for electrons between insulators was no better than predicting none.", "caveats": ["By our own rule, a cell is partly crystallised if its cations' strongest Bragg peak is over half a perfect crystal's. Glassy ones have 0.15 to 0.4 of it, and some lie between.", "The hybrid's gaps of these glasses can miss those of real films by about 2 eV either way. Silica's is 9.9 eV against a measured 8.9 (Afanas'ev and Stesmans, 2000), and MgO's barriers on GaN are 2.3 eV for holes and 0.1 for electrons, against a measured 1.2 and 2.8 (Supardan and colleagues, 2019)."], "against_photoemission": "This very pair wasn't compared. In the check's HfO₂ on GaN, the barrier for holes is 0.31 eV above the median of 2 series of measurements (whose values span 1.3 eV). This design may miss by another amount.", "quench_ps": 13.8, "partly_crystallised": false, "strongest_bragg_peak_of_the_cations": 0.332, "barriers_ev": {"electrons": 2.135, "holes": 0.788}, "r2scan_gap_at_one_k_point_ev": 2.123, "largest_force_left_ev_angstrom": 0.118, "structure_from_learned_potential": {"lattice_angstrom": [[9.567, 5.524, 0.0], [-9.567, 5.524, 0.0], [0.0, 0.0, 45.315]], "sites_fractional": [["Ga", 0.9991, 0.5003, 0.6199], ["Ga", 0.1663, 0.8342, 0.6191], ["Ga", 0.9976, 0.9984, 0.6122], ["Ga", 0.1618, 0.3332, 0.6188], ["Ga", 0.3299, 0.6688, 0.618], ["Ga", 0.3347, 0.1686, 0.6196], ["Ga", 0.5007, 0.5021, 0.6171], ["Ga", 0.6586, 0.8298, 0.6206], ["Ga", 0.4977, 0.9997, 0.6178], ["Ga", 0.665, 0.3357, 0.617], ["Ga", 0.8307, 0.6723, 0.6209], ["Ga", 0.8322, 0.1691, 0.619], ["N", 0.1635, 0.6661, 0.6043], ["N", 0.3319, 0.0015, 0.605], ["N", 0.1649, 0.1672, 0.6053], ["N", 0.3304, 0.4997, 0.6053], ["N", 0.4974, 0.8333, 0.6043], ["N", 0.4987, 0.3354, 0.6037], ["N", 0.6648, 0.6694, 0.6043], ["N", 0.8287, 0.9985, 0.6065], ["N", 0.6663, 0.1674, 0.6044], ["N", 0.834, 0.5058, 0.6062], ["N", 0.9992, 0.8333, 0.6044], ["N", 0.9968, 0.333, 0.6045], ["Ga", 0.1662, 0.6662, 0.5617], ["Ga", 0.3332, 0.0002, 0.5619], ["Ga", 0.1683, 0.1684, 0.5613], ["Ga", 0.3332, 0.5004, 0.5618], ["Ga", 0.4996, 0.833, 0.5616], ["Ga", 0.4999, 0.3336, 0.5612], ["Ga", 0.6668, 0.6673, 0.5618], ["Ga", 0.8308, 0.9995, 0.5615], ["Ga", 0.6665, 0.1667, 0.5615], ["Ga", 0.834, 0.5014, 0.5624], ["Ga", 0.9999, 0.8314, 0.5611], ["Ga", 0.9997, 0.3339, 0.5617], ["N", 0.0, 0.5, 0.5477], ["N", 0.1667, 0.8333, 0.5477], ["N", 0.0, 0.0, 0.5477], ["N", 0.1667, 0.3333, 0.5477], ["N", 0.3333, 0.6667, 0.5477], ["N", 0.3333, 0.1667, 0.5477], ["N", 0.5, 0.5, 0.5477], ["N", 0.6667, 0.8333, 0.5477], ["N", 0.5, 0.0, 0.5477], ["N", 0.6667, 0.3333, 0.5477], ["N", 0.8333, 0.6667, 0.5477], ["N", 0.8333, 0.1667, 0.5477], ["Ga", 0.0, 0.5, 0.5045], ["Ga", 0.1667, 0.8333, 0.5045], ["Ga", 0.0, 0.0, 0.5045], ["Ga", 0.1667, 0.3333, 0.5045], ["Ga", 0.3333, 0.6667, 0.5045], ["Ga", 0.3333, 0.1667, 0.5045], ["Ga", 0.5, 0.5, 0.5045], ["Ga", 0.6667, 0.8333, 0.5045], ["Ga", 0.5, 0.0, 0.5045], ["Ga", 0.6667, 0.3333, 0.5045], ["Ga", 0.8333, 0.6667, 0.5045], ["Ga", 0.8333, 0.1667, 0.5045], ["N", 0.1667, 0.6667, 0.4904], ["N", 0.3333, 1.0, 0.4904], ["N", 0.1667, 0.1667, 0.4904], ["N", 0.3333, 0.5, 0.4904], ["N", 0.5, 0.8333, 0.4904], ["N", 0.5, 0.3333, 0.4904], ["N", 0.6667, 0.6667, 0.4904], ["N", 0.8333, 1.0, 0.4904], ["N", 0.6667, 0.1667, 0.4904], ["N", 0.8333, 0.5, 0.4904], ["N", 0.0, 0.8333, 0.4904], ["N", 1.0, 0.3333, 0.4904], ["Ga", 0.1667, 0.6667, 0.4472], ["Ga", 0.3333, 1.0, 0.4472], ["Ga", 0.1667, 0.1667, 0.4472], ["Ga", 0.3333, 0.5, 0.4472], ["Ga", 0.5, 0.8333, 0.4472], ["Ga", 0.5, 0.3333, 0.4472], ["Ga", 0.6667, 0.6667, 0.4472], ["Ga", 0.8333, 1.0, 0.4472], ["Ga", 0.6667, 0.1667, 0.4472], ["Ga", 0.8333, 0.5, 0.4472], ["Ga", 0.0, 0.8333, 0.4472], ["Ga", 1.0, 0.3333, 0.4472], ["N", 0.0, 0.5, 0.4331], ["N", 0.1667, 0.8333, 0.4331], ["N", 0.0, 0.0, 0.4331], ["N", 0.1667, 0.3333, 0.4331], ["N", 0.3333, 0.6667, 0.4331], ["N", 0.3333, 0.1667, 0.4331], ["N", 0.5, 0.5, 0.4331], ["N", 0.6667, 0.8333, 0.4331], ["N", 0.5, 0.0, 0.4331], ["N", 0.6667, 0.3333, 0.4331], ["N", 0.8333, 0.6667, 0.4331], ["N", 0.8333, 0.1667, 0.4331], ["Ga", 0.0, 0.5, 0.3899], ["Ga", 0.1667, 0.8333, 0.3899], ["Ga", 0.0, 0.0, 0.3899], ["Ga", 0.1667, 0.3333, 0.3899], ["Ga", 0.3333, 0.6667, 0.3899], ["Ga", 0.3333, 0.1667, 0.3899], ["Ga", 0.5, 0.5, 0.3899], ["Ga", 0.6667, 0.8333, 0.3899], ["Ga", 0.5, 0.0, 0.3899], ["Ga", 0.6667, 0.3333, 0.3899], ["Ga", 0.8333, 0.6667, 0.3899], ["Ga", 0.8333, 0.1667, 0.3899], ["N", 0.1667, 0.6667, 0.3758], ["N", 0.3333, 1.0, 0.3758], ["N", 0.1667, 0.1667, 0.3758], ["N", 0.3333, 0.5, 0.3758], ["N", 0.5, 0.8333, 0.3758], ["N", 0.5, 0.3333, 0.3758], ["N", 0.6667, 0.6667, 0.3758], ["N", 0.8333, 1.0, 0.3758], ["N", 0.6667, 0.1667, 0.3758], ["N", 0.8333, 0.5, 0.3758], ["N", 0.0, 0.8333, 0.3758], ["N", 1.0, 0.3333, 0.3758], ["H", 0.3333, 1.0, 0.3533], ["H", 0.1667, 0.1667, 0.3533], ["H", 0.3333, 0.5, 0.3533], ["H", 0.5, 0.8333, 0.3533], ["H", 0.6667, 0.6667, 0.3533], ["H", 0.6667, 0.1667, 0.3533], ["H", 0.8333, 0.5, 0.3533], ["H", 0.0, 0.8333, 0.3533], ["H", 1.0, 0.3333, 0.3533], ["Ga", 0.0013, 0.4961, 0.9986], ["Ga", 0.1711, 0.8311, 0.9982], ["Ga", 0.9997, 0.994, 0.9994], ["Ga", 0.1653, 0.3275, 0.0034], ["Ga", 0.3327, 0.6574, 0.0011], ["Ga", 0.3321, 0.1647, 0.0009], ["Ga", 0.509, 0.4992, 0.0021], ["Ga", 0.6685, 0.8347, 0.9981], ["Ga", 0.5032, 0.0059, 0.0008], ["Ga", 0.6699, 0.3327, 0.999], ["Ga", 0.8387, 0.6659, 0.0], ["Ga", 0.8358, 0.1651, 0.9993], ["N", 0.1675, 0.6624, 0.0132], ["N", 0.3327, 0.9976, 0.0144], ["N", 0.1643, 0.1602, 0.0149], ["N", 0.3382, 0.4951, 0.0151], ["N", 0.4992, 0.8323, 0.0126], ["N", 0.5039, 0.3308, 0.0147], ["N", 0.6733, 0.6702, 0.0139], ["N", 0.8337, 0.9974, 0.0135], ["N", 0.6718, 0.1691, 0.0142], ["N", 0.8356, 0.4982, 0.0133], ["N", 0.0041, 0.8286, 0.0142], ["N", 0.0004, 0.3328, 0.0149], ["Ga", 0.1662, 0.6663, 0.0567], ["Ga", 0.3327, 0.9991, 0.0572], ["Ga", 0.1661, 0.165, 0.0577], ["Ga", 0.3341, 0.4995, 0.058], ["Ga", 0.5005, 0.8336, 0.0566], ["Ga", 0.5008, 0.3326, 0.0575], ["Ga", 0.6683, 0.668, 0.0572], ["Ga", 0.8335, 0.9997, 0.0567], ["Ga", 0.6679, 0.1675, 0.0572], ["Ga", 0.8337, 0.4997, 0.0568], ["Ga", 0.0008, 0.8326, 0.057], ["Ga", 0.9993, 0.3335, 0.0575], ["N", 0.0, 0.5, 0.0714], ["N", 0.1667, 0.8333, 0.0714], ["N", 0.0, 0.0, 0.0714], ["N", 0.1667, 0.3333, 0.0714], ["N", 0.3333, 0.6667, 0.0714], ["N", 0.3333, 0.1667, 0.0714], ["N", 0.5, 0.5, 0.0714], ["N", 0.6667, 0.8333, 0.0714], ["N", 0.5, 0.0, 0.0714], ["N", 0.6667, 0.3333, 0.0714], ["N", 0.8333, 0.6667, 0.0714], ["N", 0.8333, 0.1667, 0.0714], ["Ga", 0.0, 0.5, 0.1146], ["Ga", 0.1667, 0.8333, 0.1146], ["Ga", 0.0, 0.0, 0.1146], ["Ga", 0.1667, 0.3333, 0.1146], ["Ga", 0.3333, 0.6667, 0.1146], ["Ga", 0.3333, 0.1667, 0.1146], ["Ga", 0.5, 0.5, 0.1146], ["Ga", 0.6667, 0.8333, 0.1146], ["Ga", 0.5, 0.0, 0.1146], ["Ga", 0.6667, 0.3333, 0.1146], ["Ga", 0.8333, 0.6667, 0.1146], ["Ga", 0.8333, 0.1667, 0.1146], ["N", 0.1667, 0.6667, 0.1288], ["N", 0.3333, 1.0, 0.1288], ["N", 0.1667, 0.1667, 0.1288], ["N", 0.3333, 0.5, 0.1288], ["N", 0.5, 0.8333, 0.1288], ["N", 0.5, 0.3333, 0.1288], ["N", 0.6667, 0.6667, 0.1288], ["N", 0.8333, 1.0, 0.1288], ["N", 0.6667, 0.1667, 0.1288], ["N", 0.8333, 0.5, 0.1288], ["N", 0.0, 0.8333, 0.1288], ["N", 1.0, 0.3333, 0.1288], ["Ga", 0.1667, 0.6667, 0.1719], ["Ga", 0.3333, 1.0, 0.1719], ["Ga", 0.1667, 0.1667, 0.1719], ["Ga", 0.3333, 0.5, 0.1719], ["Ga", 0.5, 0.8333, 0.1719], ["Ga", 0.5, 0.3333, 0.1719], ["Ga", 0.6667, 0.6667, 0.1719], ["Ga", 0.8333, 1.0, 0.1719], ["Ga", 0.6667, 0.1667, 0.1719], ["Ga", 0.8333, 0.5, 0.1719], ["Ga", 0.0, 0.8333, 0.1719], ["Ga", 1.0, 0.3333, 0.1719], ["N", 0.0, 0.5, 0.1861], ["N", 0.1667, 0.8333, 0.1861], ["N", 0.0, 0.0, 0.1861], ["N", 0.1667, 0.3333, 0.1861], ["N", 0.3333, 0.6667, 0.1861], ["N", 0.3333, 0.1667, 0.1861], ["N", 0.5, 0.5, 0.1861], ["N", 0.6667, 0.8333, 0.1861], ["N", 0.5, 0.0, 0.1861], ["N", 0.6667, 0.3333, 0.1861], ["N", 0.8333, 0.6667, 0.1861], ["N", 0.8333, 0.1667, 0.1861], ["Ga", 0.0, 0.5, 0.2293], ["Ga", 0.1667, 0.8333, 0.2293], ["Ga", 0.0, 0.0, 0.2293], ["Ga", 0.1667, 0.3333, 0.2293], ["Ga", 0.3333, 0.6667, 0.2293], ["Ga", 0.3333, 0.1667, 0.2293], ["Ga", 0.5, 0.5, 0.2293], ["Ga", 0.6667, 0.8333, 0.2293], ["Ga", 0.5, 0.0, 0.2293], ["Ga", 0.6667, 0.3333, 0.2293], ["Ga", 0.8333, 0.6667, 0.2293], ["Ga", 0.8333, 0.1667, 0.2293], ["N", 0.1667, 0.6667, 0.2434], ["N", 0.3333, 1.0, 0.2434], ["N", 0.1667, 0.1667, 0.2434], ["N", 0.3333, 0.5, 0.2434], ["N", 0.5, 0.8333, 0.2434], ["N", 0.5, 0.3333, 0.2434], ["N", 0.6667, 0.6667, 0.2434], ["N", 0.8333, 1.0, 0.2434], ["N", 0.6667, 0.1667, 0.2434], ["N", 0.8333, 0.5, 0.2434], ["N", 0.0, 0.8333, 0.2434], ["N", 1.0, 0.3333, 0.2434], ["H", 0.3333, 1.0, 0.2659], ["H", 0.1667, 0.1667, 0.2659], ["H", 0.3333, 0.5, 0.2659], ["H", 0.5, 0.8333, 0.2659], ["H", 0.6667, 0.6667, 0.2659], ["H", 0.6667, 0.1667, 0.2659], ["H", 0.8333, 0.5, 0.2659], ["H", 0.0, 0.8333, 0.2659], ["H", 1.0, 0.3333, 0.2659], ["Hf", 0.4814, 0.839, 0.6893], ["O", 0.3515, 0.3602, 0.7066], ["O", 0.4785, 0.6622, 0.7063], ["O", 0.7733, 0.8707, 0.715], ["Hf", 0.682, 0.6796, 0.9348], ["O", 0.3306, 0.4734, 0.7655], ["La", 0.218, 0.2206, 0.7472], ["Hf", 0.5288, 0.3685, 0.8736], ["Hf", 0.3303, 0.4979, 0.6815], ["O", 0.9507, 0.1707, 0.7866], ["O", 0.3449, 0.1835, 0.9611], ["O", 0.1938, 0.3922, 0.8169], ["O", 0.1874, 0.1288, 0.799], ["O", 0.9888, 0.6376, 0.7142], ["O", 0.5572, 0.8889, 0.8867], ["O", 0.6957, 0.1352, 0.8527], ["Hf", 0.9932, 0.3178, 0.6894], ["O", 0.8278, 0.3287, 0.7082], ["O", 0.8536, 0.603, 0.7683], ["O", 0.5093, 0.0371, 0.9607], ["O", 0.7253, 0.0986, 0.761], ["O", 0.6249, 0.816, 0.6608], ["O", 0.3509, 0.1974, 0.6586], ["O", 0.1708, 0.4911, 0.7075], ["O", 0.5858, 0.016, 0.7133], ["O", 0.4967, 0.6261, 0.9125], ["Hf", 0.5671, 0.1436, 0.7504], ["O", 0.5352, 0.085, 0.7967], ["Hf", 0.1648, 0.716, 0.86], ["O", 0.2595, 0.9156, 0.7976], ["O", 0.3602, 0.8922, 0.8489], ["O", 0.4892, 0.3506, 0.8055], ["O", 0.1653, 0.3311, 0.9628], ["Hf", 0.8632, 0.0164, 0.7463], ["Hf", 0.8086, 0.492, 0.73], ["O", 0.0035, 0.5191, 0.8515], ["Hf", 0.2717, 0.6027, 0.7474], ["O", 0.4043, 0.0131, 0.9093], ["Hf", 0.496, 0.337, 0.6838], ["O", 0.9807, 0.4737, 0.9571], ["O", 0.1763, 0.8205, 0.9572], ["Hf", 0.4645, 0.6754, 0.8708], ["O", 0.8445, 0.8103, 0.9063], ["Hf", 0.7129, 0.4867, 0.8003], ["O", 0.403, 0.7773, 0.767], ["O", 0.8274, 0.6879, 0.8217], ["O", 0.0954, 0.5221, 0.7691], ["Hf", 0.3686, 0.1248, 0.8049], ["O", 0.6524, 0.8173, 0.9571], ["O", 0.6844, 0.7465, 0.8608], ["Hf", 0.4074, 0.8488, 0.8062], ["Hf", 0.1308, 0.671, 0.685], ["Hf", 0.821, 0.3423, 0.8615], ["O", 0.4004, 0.2993, 0.9093], ["Hf", 0.4887, 0.1844, 0.9365], ["O", 0.5161, 0.9982, 0.6584], ["Hf", 0.0032, 0.3059, 0.9343], ["O", 0.0397, 0.9987, 0.7481], ["O", 0.8348, 0.1836, 0.6604], ["O", 0.9947, 0.9557, 0.9606], ["O", 0.6724, 0.5245, 0.707], ["O", 0.4431, 0.1801, 0.8501], ["Hf", 0.0601, 0.1697, 0.8245], ["O", 0.9958, 0.1904, 0.7192], ["Hf", 0.3452, 0.4699, 0.9407], ["Hf", 0.5036, 0.0533, 0.8715], ["O", 0.3866, 0.1453, 0.7599], ["Hf", 0.0575, 0.4603, 0.8113], ["O", 0.4586, 0.6843, 0.8245], ["O", 0.3009, 0.7647, 0.7121], ["O", 0.1537, 0.8167, 0.6585], ["O", 0.528, 0.5107, 0.9607], ["O", 0.0132, 0.4936, 0.6604], ["Hf", 0.0364, 0.8471, 0.9331], ["O", 0.6318, 0.9317, 0.8141], ["O", 0.0425, 0.7982, 0.8557], ["O", 0.3248, 0.6698, 0.6595], ["O", 0.6462, 0.319, 0.6574], ["O", 0.9415, 0.2595, 0.8397], ["O", 0.2038, 0.387, 0.9091], ["O", 0.971, 0.6565, 0.9047], ["O", 0.7233, 0.461, 0.8503], ["La", 0.0167, 0.8413, 0.7855], ["O", 0.8357, 0.6512, 0.957], ["Hf", 0.1825, 0.1859, 0.9001], ["O", 0.606, 0.6015, 0.7928], ["Hf", 0.8388, 0.4857, 0.9302], ["O", 0.6707, 0.3402, 0.9566], ["O", 0.8133, 0.8729, 0.7787], ["Hf", 0.6624, 0.1723, 0.6821], ["O", 0.692, 0.5301, 0.9034], ["O", 0.9826, 0.1455, 0.9085], ["O", 0.8209, 0.7189, 0.6587], ["O", 0.5022, 0.5083, 0.6589], ["O", 0.1803, 0.1874, 0.8587], ["Hf", 0.8445, 0.6857, 0.8693], ["Hf", 0.7004, 0.7885, 0.8145], ["O", 0.8207, 0.3592, 0.81], ["La", 0.8007, 0.9886, 0.8802], ["O", 0.8946, 0.3643, 0.9041], ["Hf", 0.7632, 0.1404, 0.8049], ["O", 0.5435, 0.2214, 0.7097], ["O", 0.1494, 0.997, 0.9065], ["O", 0.1553, 0.342, 0.6597], ["O", 0.4479, 0.4825, 0.8559], ["O", 0.6786, 0.345, 0.7614], ["O", 0.208, 0.6657, 0.8198], ["O", 0.3255, 0.6209, 0.9602], ["Hf", 0.6909, 0.7095, 0.6891], ["O", 0.8945, 0.9776, 0.8346], ["Hf", 0.4074, 0.4829, 0.808], ["La", 0.4141, 0.8289, 0.933], ["O", 0.8567, 0.1755, 0.9596], ["O", 0.6232, 0.2593, 0.8943], ["O", 0.2905, 0.6739, 0.8863]]}, "structure_after_r2scan": {"lattice_angstrom": [[9.567, 5.524, 0.0], [-9.567, 5.524, 0.0], [0.0, 0.0, 45.315]], "sites_fractional": [["Ga", 0.0006, 0.5021, 0.6202], ["Ga", 0.1675, 0.8357, 0.6194], ["Ga", 0.9986, 0.999, 0.6132], ["Ga", 0.1633, 0.3347, 0.6192], ["Ga", 0.3313, 0.6708, 0.6184], ["Ga", 0.3361, 0.1699, 0.6201], ["Ga", 0.5017, 0.5036, 0.6174], ["Ga", 0.66, 0.8309, 0.6208], ["Ga", 0.4995, 0.0014, 0.6183], ["Ga", 0.6663, 0.3371, 0.6174], ["Ga", 0.8321, 0.6743, 0.6212], ["Ga", 0.8336, 0.1707, 0.6195], ["N", 0.1647, 0.6677, 0.6044], ["N", 0.3335, 0.003, 0.6052], ["N", 0.1658, 0.1682, 0.6056], ["N", 0.3315, 0.5013, 0.6053], ["N", 0.4986, 0.8349, 0.6044], ["N", 0.4999, 0.3368, 0.6038], ["N", 0.6659, 0.6707, 0.6044], ["N", 0.8302, 0.0002, 0.6066], ["N", 0.6678, 0.169, 0.6046], ["N", 0.8351, 0.5071, 0.6063], ["N", 0.0006, 0.8346, 0.6044], ["N", 0.9982, 0.3345, 0.6048], ["Ga", 0.1663, 0.6664, 0.562], ["Ga", 0.3334, 0.0003, 0.5622], ["Ga", 0.1683, 0.1684, 0.5617], ["Ga", 0.3333, 0.5006, 0.5621], ["Ga", 0.4997, 0.8333, 0.5618], ["Ga", 0.5001, 0.3339, 0.5615], ["Ga", 0.6669, 0.6673, 0.562], ["Ga", 0.831, 0.9998, 0.5619], ["Ga", 0.6666, 0.1668, 0.5618], ["Ga", 0.8343, 0.5017, 0.5627], ["Ga", 0.0, 0.8316, 0.5614], ["Ga", 0.9997, 0.334, 0.562], ["N", 0.0, 0.5, 0.5477], ["N", 0.1667, 0.8333, 0.5477], ["N", 0.0, 0.0, 0.5477], ["N", 0.1667, 0.3333, 0.5477], ["N", 0.3333, 0.6667, 0.5477], ["N", 0.3333, 0.1667, 0.5477], ["N", 0.5, 0.5, 0.5477], ["N", 0.6667, 0.8333, 0.5477], ["N", 0.5, 0.0, 0.5477], ["N", 0.6667, 0.3333, 0.5477], ["N", 0.8333, 0.6667, 0.5477], ["N", 0.8333, 0.1667, 0.5477], ["Ga", 0.0, 0.5, 0.5045], ["Ga", 0.1667, 0.8333, 0.5045], ["Ga", 0.0, 0.0, 0.5045], ["Ga", 0.1667, 0.3333, 0.5045], ["Ga", 0.3333, 0.6667, 0.5045], ["Ga", 0.3333, 0.1667, 0.5045], ["Ga", 0.5, 0.5, 0.5045], ["Ga", 0.6667, 0.8333, 0.5045], ["Ga", 0.5, 0.0, 0.5045], ["Ga", 0.6667, 0.3333, 0.5045], ["Ga", 0.8333, 0.6667, 0.5045], ["Ga", 0.8333, 0.1667, 0.5045], ["N", 0.1667, 0.6667, 0.4904], ["N", 0.3333, 1.0, 0.4904], ["N", 0.1667, 0.1667, 0.4904], ["N", 0.3333, 0.5, 0.4904], ["N", 0.5, 0.8333, 0.4904], ["N", 0.5, 0.3333, 0.4904], ["N", 0.6667, 0.6667, 0.4904], ["N", 0.8333, 1.0, 0.4904], ["N", 0.6667, 0.1667, 0.4904], ["N", 0.8333, 0.5, 0.4904], ["N", 0.0, 0.8333, 0.4904], ["N", 1.0, 0.3333, 0.4904], ["Ga", 0.1667, 0.6667, 0.4472], ["Ga", 0.3333, 1.0, 0.4472], ["Ga", 0.1667, 0.1667, 0.4472], ["Ga", 0.3333, 0.5, 0.4472], ["Ga", 0.5, 0.8333, 0.4472], ["Ga", 0.5, 0.3333, 0.4472], ["Ga", 0.6667, 0.6667, 0.4472], ["Ga", 0.8333, 1.0, 0.4472], ["Ga", 0.6667, 0.1667, 0.4472], ["Ga", 0.8333, 0.5, 0.4472], ["Ga", 0.0, 0.8333, 0.4472], ["Ga", 1.0, 0.3333, 0.4472], ["N", 0.0, 0.5, 0.4331], ["N", 0.1667, 0.8333, 0.4331], ["N", 0.0, 0.0, 0.4331], ["N", 0.1667, 0.3333, 0.4331], ["N", 0.3333, 0.6667, 0.4331], ["N", 0.3333, 0.1667, 0.4331], ["N", 0.5, 0.5, 0.4331], ["N", 0.6667, 0.8333, 0.4331], ["N", 0.5, 0.0, 0.4331], ["N", 0.6667, 0.3333, 0.4331], ["N", 0.8333, 0.6667, 0.4331], ["N", 0.8333, 0.1667, 0.4331], ["Ga", 0.0, 0.5, 0.3899], ["Ga", 0.1667, 0.8333, 0.3899], ["Ga", 0.0, 0.0, 0.3899], ["Ga", 0.1667, 0.3333, 0.3899], ["Ga", 0.3333, 0.6667, 0.3899], ["Ga", 0.3333, 0.1667, 0.3899], ["Ga", 0.5, 0.5, 0.3899], ["Ga", 0.6667, 0.8333, 0.3899], ["Ga", 0.5, 0.0, 0.3899], ["Ga", 0.6667, 0.3333, 0.3899], ["Ga", 0.8333, 0.6667, 0.3899], ["Ga", 0.8333, 0.1667, 0.3899], ["N", 0.1667, 0.6667, 0.3758], ["N", 0.3333, 1.0, 0.3758], ["N", 0.1667, 0.1667, 0.3758], ["N", 0.3333, 0.5, 0.3758], ["N", 0.5, 0.8333, 0.3758], ["N", 0.5, 0.3333, 0.3758], ["N", 0.6667, 0.6667, 0.3758], ["N", 0.8333, 1.0, 0.3758], ["N", 0.6667, 0.1667, 0.3758], ["N", 0.8333, 0.5, 0.3758], ["N", 0.0, 0.8333, 0.3758], ["N", 1.0, 0.3333, 0.3758], ["H", 0.3333, 1.0, 0.3533], ["H", 0.1667, 0.1667, 0.3533], ["H", 0.3333, 0.5, 0.3533], ["H", 0.5, 0.8333, 0.3533], ["H", 0.6667, 0.6667, 0.3533], ["H", 0.6667, 0.1667, 0.3533], ["H", 0.8333, 0.5, 0.3533], ["H", 0.0, 0.8333, 0.3533], ["H", 1.0, 0.3333, 0.3533], ["Ga", 0.9999, 0.4963, 0.9988], ["Ga", 0.1692, 0.8312, 0.9984], ["Ga", 0.998, 0.9937, 0.9995], ["Ga", 0.1639, 0.3276, 0.0033], ["Ga", 0.3312, 0.6578, 0.0012], ["Ga", 0.3307, 0.1646, 0.001], ["Ga", 0.5071, 0.4988, 0.002], ["Ga", 0.6668, 0.8347, 0.9984], ["Ga", 0.5016, 0.0061, 0.0012], ["Ga", 0.6682, 0.3325, 0.9991], ["Ga", 0.8368, 0.666, 1.0], ["Ga", 0.8346, 0.1653, 0.9994], ["N", 0.1662, 0.6623, 0.0134], ["N", 0.3313, 0.9977, 0.0146], ["N", 0.1629, 0.1605, 0.015], ["N", 0.3369, 0.4952, 0.0152], ["N", 0.498, 0.8326, 0.0129], ["N", 0.5028, 0.331, 0.0148], ["N", 0.6716, 0.6697, 0.014], ["N", 0.8324, 0.9977, 0.0137], ["N", 0.6707, 0.1692, 0.0144], ["N", 0.8342, 0.4983, 0.0134], ["N", 0.0025, 0.8283, 0.0144], ["N", 0.9995, 0.333, 0.015], ["Ga", 0.1659, 0.6663, 0.0567], ["Ga", 0.3324, 0.9991, 0.0572], ["Ga", 0.1659, 0.1651, 0.0576], ["Ga", 0.334, 0.4995, 0.0579], ["Ga", 0.5002, 0.8336, 0.0566], ["Ga", 0.5007, 0.3328, 0.0574], ["Ga", 0.6682, 0.6681, 0.0571], ["Ga", 0.8334, 0.9998, 0.0567], ["Ga", 0.6678, 0.1677, 0.0571], ["Ga", 0.8334, 0.4997, 0.0568], ["Ga", 0.0007, 0.8327, 0.057], ["Ga", 0.9991, 0.3335, 0.0575], ["N", 0.0, 0.5, 0.0714], ["N", 0.1667, 0.8333, 0.0714], ["N", 0.0, 0.0, 0.0714], ["N", 0.1667, 0.3333, 0.0714], ["N", 0.3333, 0.6667, 0.0714], ["N", 0.3333, 0.1667, 0.0714], ["N", 0.5, 0.5, 0.0714], ["N", 0.6667, 0.8333, 0.0714], ["N", 0.5, 0.0, 0.0714], ["N", 0.6667, 0.3333, 0.0714], ["N", 0.8333, 0.6667, 0.0714], ["N", 0.8333, 0.1667, 0.0714], ["Ga", 0.0, 0.5, 0.1146], ["Ga", 0.1667, 0.8333, 0.1146], ["Ga", 0.0, 0.0, 0.1146], ["Ga", 0.1667, 0.3333, 0.1146], ["Ga", 0.3333, 0.6667, 0.1146], ["Ga", 0.3333, 0.1667, 0.1146], ["Ga", 0.5, 0.5, 0.1146], ["Ga", 0.6667, 0.8333, 0.1146], ["Ga", 0.5, 0.0, 0.1146], ["Ga", 0.6667, 0.3333, 0.1146], ["Ga", 0.8333, 0.6667, 0.1146], ["Ga", 0.8333, 0.1667, 0.1146], ["N", 0.1667, 0.6667, 0.1288], ["N", 0.3333, 1.0, 0.1288], ["N", 0.1667, 0.1667, 0.1288], ["N", 0.3333, 0.5, 0.1288], ["N", 0.5, 0.8333, 0.1288], ["N", 0.5, 0.3333, 0.1288], ["N", 0.6667, 0.6667, 0.1288], ["N", 0.8333, 1.0, 0.1288], ["N", 0.6667, 0.1667, 0.1288], ["N", 0.8333, 0.5, 0.1288], ["N", 0.0, 0.8333, 0.1288], ["N", 1.0, 0.3333, 0.1288], ["Ga", 0.1667, 0.6667, 0.1719], ["Ga", 0.3333, 1.0, 0.1719], ["Ga", 0.1667, 0.1667, 0.1719], ["Ga", 0.3333, 0.5, 0.1719], ["Ga", 0.5, 0.8333, 0.1719], ["Ga", 0.5, 0.3333, 0.1719], ["Ga", 0.6667, 0.6667, 0.1719], ["Ga", 0.8333, 1.0, 0.1719], ["Ga", 0.6667, 0.1667, 0.1719], ["Ga", 0.8333, 0.5, 0.1719], ["Ga", 0.0, 0.8333, 0.1719], ["Ga", 1.0, 0.3333, 0.1719], ["N", 0.0, 0.5, 0.1861], ["N", 0.1667, 0.8333, 0.1861], ["N", 0.0, 0.0, 0.1861], ["N", 0.1667, 0.3333, 0.1861], ["N", 0.3333, 0.6667, 0.1861], ["N", 0.3333, 0.1667, 0.1861], ["N", 0.5, 0.5, 0.1861], ["N", 0.6667, 0.8333, 0.1861], ["N", 0.5, 0.0, 0.1861], ["N", 0.6667, 0.3333, 0.1861], ["N", 0.8333, 0.6667, 0.1861], ["N", 0.8333, 0.1667, 0.1861], ["Ga", 0.0, 0.5, 0.2293], ["Ga", 0.1667, 0.8333, 0.2293], ["Ga", 0.0, 0.0, 0.2293], ["Ga", 0.1667, 0.3333, 0.2293], ["Ga", 0.3333, 0.6667, 0.2293], ["Ga", 0.3333, 0.1667, 0.2293], ["Ga", 0.5, 0.5, 0.2293], ["Ga", 0.6667, 0.8333, 0.2293], ["Ga", 0.5, 0.0, 0.2293], ["Ga", 0.6667, 0.3333, 0.2293], ["Ga", 0.8333, 0.6667, 0.2293], ["Ga", 0.8333, 0.1667, 0.2293], ["N", 0.1667, 0.6667, 0.2434], ["N", 0.3333, 1.0, 0.2434], ["N", 0.1667, 0.1667, 0.2434], ["N", 0.3333, 0.5, 0.2434], ["N", 0.5, 0.8333, 0.2434], ["N", 0.5, 0.3333, 0.2434], ["N", 0.6667, 0.6667, 0.2434], ["N", 0.8333, 1.0, 0.2434], ["N", 0.6667, 0.1667, 0.2434], ["N", 0.8333, 0.5, 0.2434], ["N", 0.0, 0.8333, 0.2434], ["N", 1.0, 0.3333, 0.2434], ["H", 0.3333, 1.0, 0.2659], ["H", 0.1667, 0.1667, 0.2659], ["H", 0.3333, 0.5, 0.2659], ["H", 0.5, 0.8333, 0.2659], ["H", 0.6667, 0.6667, 0.2659], ["H", 0.6667, 0.1667, 0.2659], ["H", 0.8333, 0.5, 0.2659], ["H", 0.0, 0.8333, 0.2659], ["H", 1.0, 0.3333, 0.2659], ["Hf", 0.4838, 0.8436, 0.6898], ["O", 0.3542, 0.3641, 0.7065], ["O", 0.4834, 0.6671, 0.706], ["O", 0.7753, 0.8767, 0.7149], ["Hf", 0.6789, 0.6799, 0.9351], ["O", 0.331, 0.4784, 0.766], ["La", 0.2193, 0.2246, 0.7478], ["Hf", 0.5273, 0.371, 0.8738], ["Hf", 0.3328, 0.5019, 0.6819], ["O", 0.9508, 0.1738, 0.7869], ["O", 0.3427, 0.1831, 0.9614], ["O", 0.1943, 0.3971, 0.8173], ["O", 0.1899, 0.1359, 0.7996], ["O", 0.9912, 0.64, 0.7144], ["O", 0.5579, 0.8935, 0.887], ["O", 0.6972, 0.1395, 0.853], ["Hf", 0.9953, 0.3213, 0.69], ["O", 0.8308, 0.3327, 0.7085], ["O", 0.854, 0.6081, 0.7684], ["O", 0.5066, 0.0382, 0.9612], ["O", 0.7257, 0.1036, 0.7616], ["O", 0.6266, 0.8191, 0.6607], ["O", 0.3548, 0.1998, 0.6589], ["O", 0.1729, 0.4954, 0.7077], ["O", 0.5873, 0.0203, 0.7135], ["O", 0.4942, 0.6299, 0.9128], ["Hf", 0.5678, 0.1484, 0.7511], ["O", 0.5357, 0.0896, 0.7971], ["Hf", 0.1646, 0.7205, 0.8604], ["O", 0.2593, 0.921, 0.7984], ["O", 0.3603, 0.8959, 0.8492], ["O", 0.4907, 0.3556, 0.8063], ["O", 0.1637, 0.3336, 0.9628], ["Hf", 0.8633, 0.0219, 0.7469], ["Hf", 0.8101, 0.4961, 0.7304], ["O", 0.0039, 0.5241, 0.8522], ["Hf", 0.2703, 0.6047, 0.748], ["O", 0.4037, 0.0143, 0.9094], ["Hf", 0.4993, 0.3418, 0.6841], ["O", 0.9782, 0.4757, 0.9575], ["O", 0.173, 0.8218, 0.9577], ["Hf", 0.464, 0.6788, 0.8708], ["O", 0.8415, 0.8109, 0.9068], ["Hf", 0.7132, 0.4914, 0.8006], ["O", 0.3994, 0.7795, 0.7674], ["O", 0.8282, 0.6933, 0.822], ["O", 0.0954, 0.5258, 0.7697], ["Hf", 0.3692, 0.1294, 0.8058], ["O", 0.6495, 0.8167, 0.9577], ["O", 0.6827, 0.7493, 0.861], ["Hf", 0.4072, 0.853, 0.8066], ["Hf", 0.1329, 0.6751, 0.6853], ["Hf", 0.8213, 0.3468, 0.8618], ["O", 0.3992, 0.3029, 0.9096], ["Hf", 0.4866, 0.1846, 0.9367], ["O", 0.5194, 0.0028, 0.6586], ["Hf", 0.0013, 0.3079, 0.9343], ["O", 0.0392, 0.0042, 0.7487], ["O", 0.8369, 0.1862, 0.6607], ["O", 0.989, 0.9542, 0.9609], ["O", 0.6758, 0.5297, 0.707], ["O", 0.4427, 0.1823, 0.8506], ["Hf", 0.061, 0.176, 0.8248], ["O", 0.998, 0.1964, 0.7199], ["Hf", 0.3435, 0.4722, 0.9404], ["Hf", 0.5042, 0.056, 0.8718], ["O", 0.3883, 0.1514, 0.7605], ["Hf", 0.0576, 0.4652, 0.8121], ["O", 0.4567, 0.6877, 0.8247], ["O", 0.3034, 0.7685, 0.7121], ["O", 0.1564, 0.8212, 0.6587], ["O", 0.5248, 0.5103, 0.9608], ["O", 0.016, 0.4978, 0.6606], ["Hf", 0.0342, 0.8488, 0.9333], ["O", 0.6303, 0.9354, 0.8142], ["O", 0.0417, 0.8024, 0.8569], ["O", 0.3269, 0.6734, 0.6596], ["O", 0.6499, 0.3235, 0.6577], ["O", 0.9438, 0.2665, 0.84], ["O", 0.2013, 0.3897, 0.9091], ["O", 0.9679, 0.6576, 0.9054], ["O", 0.7227, 0.4651, 0.8506], ["La", 0.0178, 0.8464, 0.7857], ["O", 0.8323, 0.651, 0.9575], ["Hf", 0.1819, 0.1889, 0.9003], ["O", 0.6065, 0.6061, 0.7935], ["Hf", 0.8358, 0.4854, 0.9305], ["O", 0.6679, 0.3401, 0.9571], ["O", 0.8116, 0.8775, 0.7787], ["Hf", 0.6649, 0.1766, 0.6827], ["O", 0.6891, 0.5312, 0.9036], ["O", 0.9825, 0.1467, 0.9094], ["O", 0.8243, 0.7251, 0.6586], ["O", 0.5034, 0.5113, 0.6589], ["O", 0.1793, 0.1894, 0.8589], ["Hf", 0.8424, 0.6872, 0.8696], ["Hf", 0.7004, 0.7936, 0.8147], ["O", 0.8216, 0.3646, 0.8106], ["La", 0.8013, 0.9911, 0.8806], ["O", 0.892, 0.3657, 0.9044], ["Hf", 0.7638, 0.1444, 0.8056], ["O", 0.5482, 0.2285, 0.7102], ["O", 0.151, 0.0017, 0.9078], ["O", 0.1583, 0.3455, 0.6599], ["O", 0.4466, 0.4859, 0.8563], ["O", 0.6796, 0.35, 0.7619], ["O", 0.2068, 0.6704, 0.82], ["O", 0.3249, 0.6231, 0.9606], ["Hf", 0.6943, 0.7151, 0.6894], ["O", 0.892, 0.985, 0.8348], ["Hf", 0.4082, 0.4876, 0.8087], ["La", 0.4156, 0.8305, 0.933], ["O", 0.854, 0.1785, 0.9597], ["O", 0.6216, 0.2619, 0.8948], ["O", 0.2907, 0.6791, 0.8865]]}, "definitions": "The barrier for holes is the channel's valence edge less the insulator's, and that for electrons is the insulator's conduction edge less the channel's. By our own rule, the glass's valence edge passes over one filled level for every 20 anions, which in oxides usually puts it 0.2 to 0.7 eV under the highest, and with nitrogen can put it further. Its conduction edge passes over up to as many empty levels that are spread over fewer than ten atoms.", "run_times": ["r²SCAN and HSE06 on the channel's crystal (4 atoms): 11 s on 16 vCPUs (Intel Xeon).", "melt, quench and vibrations of the glass with PET-MAD, 6 runs (106 atoms): 1,339 to 1,938 s each on 4 vCPUs (AMD EPYC).", "r²SCAN relaxation of the glass in the DFT code, 6 runs (106 atoms): 173 to 441 s each on 16 vCPUs (AMD EPYC, Intel Xeon).", "levels of the glass in the DFT code, once with HSE06 and twice with dielectric-dependent PBE0, 6 runs (106 atoms): 516 to 2,639 s each on 16 vCPUs (AMD EPYC, Intel Xeon).", "melt and quench of the insulator on the channel with PET-MAD, 10 runs (283 atoms): 720 to 1,614 s each on 16 vCPUs (AMD EPYC, Intel Xeon).", "r²SCAN relaxation of the stack in the DFT code, 10 runs (373 atoms): 406 to 977 s each on 16 vCPUs (AMD EPYC, Intel Xeon)."]}